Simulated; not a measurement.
{"material": "PdCu on AlGaN₂(0001)", "family": "contacts to nitride semiconductors", "design": {"semiconductor": "AlGaN2", "face": "(0001)", "contact": "PdCu"}, "name": "PdCu on AlGaN₂(0001)", "semiconductor": "AlGaN2", "semiconductor_face": "(0001)", "contact": "PdCu", "contact_structure": "relaxed from COD 9008813", "contact_space_group": "Pm-3m", "spin": "none, so any magnetic order is left out", "terminating_element": null, "segregated_element": null, "method": "Periodic cells of alternating semiconductor and contact, each with two interfaces and its own orientation of the contact, which takes the strain. The learned potential PET-MAD chose each cell's endings and arrangement. Our DFT code then relaxed all but the semiconductor's middle in r²SCAN (PAW, 480 eV). A barrier joins r²SCAN's Fermi level to the bulk's HSE06 band edges through the electrostatic potential in that middle, with spin–orbit coupling in the valence edge. It is the named face's, and the interface energy is the mean of that face's and the opposite one's. The interface energy is against the bulk semiconductor and the strained contact, whose strain energy is the learned potential's, at the chemical potentials given, which are in the middle of any range that is left free, and against the pure element for any added atoms. That with no reservoir has each cell at the potentials that favour it least, of those that the two crystals allow with the difference between the two mixed elements held as given. A relaxation has settled once its forces are under 0.12 eV/Å and the next step promises under 0.03 eV, or once they are under 0.35 eV/Å and two steps have gained under 0.03 eV.", "check_against_measurements": {"summary": "This method failed its comparison with measurements on such contacts. Against published electron barriers of 13 contacts on GaN and AlN, it was 1.16 eV off (root mean square), though studies of n-type and p-type layers differ by more than that among themselves. Within one study, the difference between two contacts was 1.00 eV off, which is worse than the 0.42 eV of predicting none. AlGaN₂, BN, most compounds and interface energies are unchecked. That comparison came before the search was made to favour stoichiometric faces, and a rerun of most of its cases was still worse than predicting none. The calculated gaps of GaN and AlN are 3.15 and 5.61 eV, against a measured 3.43 (Liu et al., MRS Proceedings) and 6.02 (Physical Review B 82, 075208, 2010). So these values are this method's, and aren't known to be a real contact's.", "properties": {}}, "notes": ["across this face the ordered alloy is a stack of pure planes, and each face is tried with only three of its four endings, so which parent compound's layer the contact meets, and a surplus of up to a plane, needn't be a preference", "on this polar face the barrier is rough, as the potential's slope in the semiconductor's middle is followed in a straight line to the face", "every interface is clean and at 0 K; the search lets the outer 3 to 4 Å of each crystal mix, which for a reactive metal can take up most or all of the contact, as that may be only 11 Å thick", "the search is short and can miss the lowest arrangement, and the barriers have no image lowering or band bending", "the k-mesh is shifted to leave out the zone's centre, so states at a band's very edge aren't sampled; a negative barrier means that the Fermi level lies in the band, and its size is rough", "VASP supplied the band edges' small steps from the k-mesh to the true extrema, and the spin–orbit shift", "the two mixed elements' chemical potentials differ as the energies of formation of AlN and GaN do, or as nearly as the contact allows", "in choosing the cells, any more or less N than a stoichiometric face has was priced at whichever end of the semiconductor's range of chemical potentials favours it least", "AlGaN₂ is an ordered crystal, which stands for the alloy with equal parts", "the search could add or remove outer atoms, so the element that meets the contact needn't be the one that usually ends this face"], "electron_barrier_eV": 1.77, "hole_barrier_eV": 2.41, "hse06_band_gap_eV": 4.18, "interface_energy_J_per_m2": 1.46, "interface_energy_with_no_reservoir_J_per_m2": 1.83, "values_are": "means over the cells", "cells_without_a_result": 0, "barrier_standard_error_eV": 0.19, "barrier_standard_error_is": "from the 0.27 eV by which such a contact's cells usually scatter", "chemical_potentials_against_the_elements_eV": {"Al": -2.6, "Ga": -0.65, "N": -0.65, "Pd": -0.13, "Cu": -0.13}, "cells": [{"contact_face": "(111)", "contact_strains_percent": [-1.3, -1.3], "area_angstrom2": 60.0, "formula": "Al28Cu29Ga32N56Pd32", "electron_barrier_eV": 1.79, "hole_barrier_eV": 2.4, "interface_energy_J_per_m2": 1.35, "rough_electron_barrier_at_the_opposite_face_eV": 2.51, "k_mesh": [4, 4, 1], "largest_force_eV_per_angstrom": 0.088, "relaxation_settled": true, "thickest_mixed_layer_angstrom": 0.3, "contact_atoms": 61, "contact_atoms_over_3.6_angstrom_from_the_semiconductors": 40, "structure_from_the_learned_potential": {"lattice_angstrom": [[-1.573, 8.172, 0.0], [-6.291, -5.448, 0.0], [3.44, -0.589, 35.278]], "species": ["Cu", "Cu", "Cu", "Cu", "Pd", "Pd", "Pd", "Pd", "Cu", "Cu", "Cu", "Cu", "Pd", "Pd", "Pd", "Pd", "Ga", "Ga", "Ga", "Ga", "Cu", "N", "N", "N", "N", "N", "N", "N", "Al", "Al", "Al", "Al", "Al", "Al", "Al", "N", "N", "N", "N", "N", "N", "N", "Ga", "Ga", "Ga", "Ga", "Ga", "Ga", "Ga", "N", "N", "N", "N", "N", "N", "N", "Al", "Al", "Al", "Al", "Al", "Al", "Al", "N", "N", "N", "N", "N", "N", "N", "Ga", "Ga", "Ga", "Ga", "Ga", "Ga", "Ga", "N", "N", "N", "N", "N", "N", "N", "Al", "Al", "Al", "Al", "Al", "Al", "Al", "N", "N", "N", "N", "N", "N", "N", "Ga", "Ga", "Ga", "Ga", "Ga", "Ga", "Ga", "N", "N", "N", "N", "N", "N", "N", "Al", "Al", "Al", "Al", "Al", "Al", "Al", "N", "N", "N", "N", "N", "N", "N", "Ga", "Ga", "Ga", "Ga", "Ga", "Ga", "Ga", "Pd", "Pd", "Pd", "Pd", "Cu", "Cu", "Cu", "Cu", "Pd", "Pd", "Pd", "Pd", "Cu", "Cu", "Cu", "Cu", "Pd", "Pd", "Pd", "Pd", "Cu", "Cu", "Cu", "Cu", "Pd", "Pd", "Pd", "Pd", "Cu", "Cu", "Cu", "Cu", "Pd", "Pd", "Pd", "Pd", "Cu", "Cu", "Cu", "Cu", "Pd", "Pd", "Pd", "Pd"], "cartesian_positions_angstrom": [[-4.279, -2.592, -13.515], [-5.048, 1.401, -13.435], [-1.206, 0.127, -13.165], [-1.998, 4.161, -13.102], [-6.602, -3.05, -12.426], [-4.416, 3.698, -12.428], [-7.457, 1.021, -12.392], [-3.509, -0.406, -12.311], [-2.616, 1.948, -11.766], [-5.971, -0.769, -11.522], [-3.427, 5.826, -11.497], [-6.908, 3.213, -11.373], [-4.361, -2.662, -10.967], [-5.023, 1.549, -10.899], [-1.519, -0.27, -10.131], [-1.771, 4.264, -10.12], [-6.588, -3.399, -9.838], [-4.352, 4.021, -9.833], [-7.171, 1.276, -9.726], [-4.197, -0.545, -9.75], [-2.94, 1.874, -9.524], [-4.704, 4.474, -7.951], [-6.377, 1.761, -7.93], [-6.296, -3.591, -7.903], [-4.656, -0.88, -7.894], [-1.564, 4.536, -7.907], [-1.573, -0.879, -7.903], [-3.153, 1.816, -7.662], [-4.685, -2.725, -7.389], [-3.13, 5.459, -7.396], [-0.033, 0.023, -7.327], [-4.772, 2.67, -7.308], [-6.285, -0.038, -7.323], [-1.582, 2.759, -7.269], [-3.093, 0.005, -7.234], [-4.708, -2.725, -5.477], [-6.284, -0.007, -5.434], [-3.142, -0.014, -5.367], [-4.753, 2.722, -5.419], [-0.003, 0.013, -5.433], [-1.56, 2.738, -5.387], [-3.148, 5.45, -5.471], [-6.278, -3.623, -4.76], [-1.579, 4.552, -4.76], [-4.719, -0.921, -4.756], [-6.306, 1.811, -4.756], [-1.564, -0.918, -4.756], [-3.152, 1.823, -4.765], [-4.716, 4.543, -4.775], [-6.291, -3.632, -2.798], [-1.573, 4.54, -2.798], [-4.718, -0.908, -2.798], [-6.291, 1.816, -2.798], [-1.573, -0.908, -2.798], [-3.145, 1.816, -2.798], [-4.718, 4.54, -2.798], [-4.718, -2.724, -2.226], [-6.291, 0.0, -2.226], [-3.145, 0.0, -2.226], [-4.718, 2.724, -2.226], [0.0, 0.0, -2.226], [-1.573, 2.724, -2.226], [-3.145, 5.448, -2.226], [-4.718, -2.724, -0.334], [-6.291, 0.0, -0.334], [-3.145, 0.0, -0.334], [-4.718, 2.724, -0.334], [0.0, 0.0, -0.334], [-1.573, 2.724, -0.334], [-3.145, 5.448, -0.334], [-6.291, -3.632, 0.334], [-1.573, 4.54, 0.334], [-4.718, -0.908, 0.334], [-6.291, 1.816, 0.334], [-1.573, -0.908, 0.334], [-3.145, 1.816, 0.334], [-4.718, 4.54, 0.334], [-6.291, -3.632, 2.3], [-1.573, 4.54, 2.3], [-4.718, -0.908, 2.3], [-6.291, 1.816, 2.3], [-1.573, -0.908, 2.3], [-3.145, 1.816, 2.3], [-4.718, 4.54, 2.3], [-4.718, -2.724, 2.872], [-6.291, 0.0, 2.872], [-3.145, 0.0, 2.872], [-4.718, 2.724, 2.872], [0.0, 0.0, 2.872], [-1.573, 2.724, 2.872], [-3.145, 5.448, 2.872], [-4.719, -2.723, 4.774], [-6.292, 0.001, 4.77], [-3.145, 0.002, 4.77], [-4.719, 2.726, 4.773], [-0.002, 0.003, 4.769], [-1.574, 2.724, 4.769], [-3.147, 5.448, 4.774], [-6.294, -3.631, 5.425], [-1.572, 4.538, 5.422], [-4.717, -0.904, 5.422], [-6.295, 1.817, 5.421], [-1.572, -0.905, 5.423], [-3.145, 1.817, 5.425], [-4.72, 4.54, 5.43], [-6.298, 1.816, 7.391], [-4.714, -0.9, 7.393], [-1.568, 4.533, 7.394], [-3.146, 1.815, 7.398], [-1.568, -0.904, 7.396], [-6.296, -3.629, 7.4], [-4.719, 4.54, 7.418], [-3.128, 5.454, 7.939], [-4.732, -2.71, 7.944], [-4.724, 2.706, 7.948], [-6.291, 0.003, 7.952], [-3.14, 0.001, 7.957], [0.002, 0.005, 7.961], [-1.578, 2.722, 7.966], [-3.117, 5.453, 9.848], [-6.293, 0.004, 9.851], [-4.738, -2.698, 9.857], [-4.735, 2.695, 9.861], [-3.124, -0.01, 9.865], [-6.284, -5.423, 9.871], [-1.601, 2.713, 9.881], [-4.715, 4.542, 10.362], [-4.733, -0.902, 10.551], [-1.565, 4.562, 10.558], [-1.573, -0.914, 10.564], [-6.289, 1.8, 10.591], [-6.282, -3.628, 10.582], [-3.161, 1.817, 10.593], [-0.888, 3.187, 12.534], [-1.607, 7.213, 12.555], [-4.069, 0.436, 12.542], [-4.833, 4.506, 12.728], [-2.454, -1.357, 13.125], [-3.225, 2.69, 13.2], [-5.63, -4.114, 13.156], [-6.376, -0.039, 13.331], [-2.482, 4.988, 14.047], [-4.797, -1.864, 14.102], [-5.59, 2.263, 14.111], [-1.663, 0.874, 14.088], [-0.891, 3.186, 15.062], [-1.657, 7.215, 15.102], [-4.039, 0.432, 15.067], [-4.787, 4.504, 15.219], [-2.466, -1.366, 15.846], [-5.609, -4.105, 15.815], [-3.22, 2.671, 15.899], [-6.361, -0.027, 15.942], [-1.635, 0.864, 16.723], [-4.797, -1.871, 16.784], [-2.463, 4.98, 16.657], [-5.604, 2.279, 16.764], [-4.772, 4.511, 17.71], [-1.652, 7.213, 17.679], [-4.02, 0.442, 17.627], [-0.899, 3.164, 17.638], [-2.475, -1.364, 18.489], [-5.575, -4.098, 18.4], [-3.247, 2.669, 18.566], [-6.332, -0.045, 18.546], [-5.629, 2.243, 19.42], [-2.436, 4.984, 19.256], [-4.803, -1.868, 19.443], [-1.613, 0.877, 19.316], [-4.737, 4.479, 20.262], [-1.694, 7.196, 20.333], [-3.984, 0.447, 20.211], [-0.92, 3.179, 20.251], [-6.302, -0.024, 21.155], [-3.254, 2.655, 21.202], [-5.56, -4.097, 21.004], [-2.526, -1.406, 21.124]]}, "structure_relaxed_in_r2scan": {"lattice_angstrom": [[-1.573, 8.172, 0.0], [-6.291, -5.448, 0.0], [3.473, -0.59, 35.272]], "species": ["Cu", "Cu", "Cu", "Cu", "Pd", "Pd", "Pd", "Pd", "Cu", "Cu", "Cu", "Cu", "Pd", "Pd", "Pd", "Pd", "Ga", "Ga", "Ga", "Ga", "Cu", "N", "N", "N", "N", "N", "N", "N", "Al", "Al", "Al", "Al", "Al", "Al", "Al", "N", "N", "N", "N", "N", "N", "N", "Ga", "Ga", "Ga", "Ga", "Ga", "Ga", "Ga", "N", "N", "N", "N", "N", "N", "N", "Al", "Al", "Al", "Al", "Al", "Al", "Al", "N", "N", "N", "N", "N", "N", "N", "Ga", "Ga", "Ga", "Ga", "Ga", "Ga", "Ga", "N", "N", "N", "N", "N", "N", "N", "Al", "Al", "Al", "Al", "Al", "Al", "Al", "N", "N", "N", "N", "N", "N", "N", "Ga", "Ga", "Ga", "Ga", "Ga", "Ga", "Ga", "N", "N", "N", "N", "N", "N", "N", "Al", "Al", "Al", "Al", "Al", "Al", "Al", "N", "N", "N", "N", "N", "N", "N", "Ga", "Ga", "Ga", "Ga", "Ga", "Ga", "Ga", "Pd", "Pd", "Pd", "Pd", "Cu", "Cu", "Cu", "Cu", "Pd", "Pd", "Pd", "Pd", "Cu", "Cu", "Cu", "Cu", "Pd", "Pd", "Pd", "Pd", "Cu", "Cu", "Cu", "Cu", "Pd", "Pd", "Pd", "Pd", "Cu", "Cu", "Cu", "Cu", "Pd", "Pd", "Pd", "Pd", "Cu", "Cu", "Cu", "Cu", "Pd", "Pd", "Pd", "Pd"], "cartesian_positions_angstrom": [[-4.304, -2.611, -13.476], [-5.098, 1.387, -13.411], [-1.208, 0.136, -13.168], [-2.017, 4.174, -13.138], [-6.63, -3.03, -12.393], [-4.425, 3.687, -12.423], [-7.491, 1.013, -12.341], [-3.512, -0.401, -12.309], [-2.636, 1.951, -11.768], [-5.942, -0.75, -11.544], [-3.483, 5.823, -11.53], [-6.89, 3.226, -11.418], [-4.382, -2.662, -10.928], [-5.018, 1.556, -10.874], [-1.493, -0.281, -10.159], [-1.77, 4.282, -10.149], [-6.593, -3.412, -9.821], [-4.324, 4.042, -9.829], [-7.152, 1.294, -9.719], [-4.178, -0.536, -9.744], [-2.92, 1.87, -9.525], [-4.695, 4.476, -7.944], [-6.381, 1.762, -7.92], [-6.296, -3.589, -7.891], [-4.653, -0.875, -7.892], [-1.564, 4.535, -7.902], [-1.573, -0.876, -7.89], [-3.151, 1.816, -7.662], [-4.682, -2.724, -7.393], [-3.124, 5.462, -7.388], [-0.036, 0.024, -7.32], [-4.768, 2.671, -7.31], [-6.288, -0.039, -7.321], [-1.582, 2.765, -7.266], [-3.091, 0.006, -7.232], [-4.706, -2.724, -5.474], [-6.283, -0.009, -5.428], [-3.14, -0.011, -5.362], [-4.749, 2.72, -5.416], [-0.002, 0.012, -5.424], [-1.56, 2.736, -5.382], [-3.146, 5.449, -5.459], [-6.275, -3.623, -4.762], [-1.577, 4.551, -4.761], [-4.717, -0.922, -4.758], [-6.305, 1.81, -4.758], [-1.563, -0.918, -4.756], [-3.152, 1.824, -4.765], [-4.716, 4.543, -4.777], [-6.291, -3.632, -2.798], [-1.573, 4.54, -2.798], [-4.718, -0.908, -2.798], [-6.291, 1.816, -2.798], [-1.573, -0.908, -2.798], [-3.145, 1.816, -2.798], [-4.718, 4.54, -2.798], [-4.718, -2.724, -2.226], [-6.291, 0.0, -2.226], [-3.145, 0.0, -2.226], [-4.718, 2.724, -2.226], [0.0, 0.0, -2.226], [-1.573, 2.724, -2.226], [-3.145, 5.448, -2.226], [-4.718, -2.724, -0.334], [-6.291, 0.0, -0.334], [-3.145, 0.0, -0.334], [-4.718, 2.724, -0.334], [0.0, 0.0, -0.334], [-1.573, 2.724, -0.334], [-3.145, 5.448, -0.334], [-6.291, -3.632, 0.334], [-1.573, 4.54, 0.334], [-4.718, -0.908, 0.334], [-6.291, 1.816, 0.334], [-1.573, -0.908, 0.334], [-3.145, 1.816, 0.334], [-4.718, 4.54, 0.334], [-6.291, -3.632, 2.3], [-1.573, 4.54, 2.3], [-4.718, -0.908, 2.3], [-6.291, 1.816, 2.3], [-1.573, -0.908, 2.3], [-3.145, 1.816, 2.3], [-4.718, 4.54, 2.3], [-4.718, -2.724, 2.872], [-6.291, 0.0, 2.872], [-3.145, 0.0, 2.872], [-4.718, 2.724, 2.872], [0.0, 0.0, 2.872], [-1.573, 2.724, 2.872], [-3.145, 5.448, 2.872], [-4.721, -2.724, 4.772], [-6.293, 0.0, 4.767], [-3.146, 0.001, 4.767], [-4.721, 2.724, 4.771], [-0.004, 0.001, 4.766], [-1.575, 2.723, 4.766], [-3.148, 5.448, 4.772], [-6.296, -3.633, 5.425], [-1.573, 4.536, 5.422], [-4.718, -0.904, 5.422], [-6.297, 1.817, 5.422], [-1.575, -0.906, 5.424], [-3.146, 1.816, 5.425], [-4.721, 4.54, 5.427], [-6.305, 1.817, 7.386], [-4.719, -0.899, 7.388], [-1.573, 4.532, 7.386], [-3.149, 1.815, 7.391], [-1.576, -0.904, 7.391], [-6.301, -3.632, 7.392], [-4.724, 4.539, 7.404], [-3.137, 5.452, 7.944], [-4.736, -2.714, 7.945], [-4.728, 2.707, 7.951], [-6.298, 0.002, 7.95], [-3.145, 0.004, 7.967], [-0.008, 0.004, 7.972], [-1.58, 2.72, 7.973], [-3.128, 5.45, 9.841], [-6.301, 0.003, 9.843], [-4.746, -2.7, 9.844], [-4.741, 2.694, 9.85], [-3.13, -0.001, 9.872], [-6.302, -5.427, 9.876], [-1.599, 2.711, 9.88], [-4.726, 4.539, 10.386], [-4.74, -0.904, 10.541], [-1.573, 4.561, 10.562], [-1.592, -0.926, 10.598], [-6.296, 1.8, 10.582], [-6.28, -3.632, 10.614], [-3.167, 1.833, 10.618], [-0.894, 3.204, 12.539], [-1.576, 7.215, 12.546], [-4.055, 0.406, 12.539], [-4.815, 4.516, 12.746], [-2.417, -1.352, 13.155], [-3.226, 2.673, 13.205], [-5.625, -4.101, 13.165], [-6.363, -0.035, 13.326], [-2.464, 4.979, 14.083], [-4.789, -1.857, 14.137], [-5.585, 2.262, 14.137], [-1.654, 0.881, 14.113], [-0.881, 3.18, 15.074], [-1.651, 7.218, 15.097], [-4.035, 0.428, 15.071], [-4.779, 4.505, 15.234], [-2.448, -1.36, 15.856], [-5.6, -4.101, 15.824], [-3.218, 2.666, 15.889], [-6.362, -0.024, 15.939], [-1.631, 0.872, 16.737], [-4.785, -1.864, 16.787], [-2.464, 4.964, 16.683], [-5.601, 2.278, 16.774], [-4.782, 4.512, 17.732], [-1.657, 7.21, 17.676], [-4.017, 0.443, 17.648], [-0.879, 3.158, 17.648], [-2.469, -1.361, 18.5], [-5.577, -4.115, 18.43], [-3.233, 2.688, 18.548], [-6.34, -0.036, 18.543], [-5.604, 2.239, 19.431], [-2.436, 4.989, 19.285], [-4.806, -1.866, 19.437], [-1.628, 0.887, 19.332], [-4.753, 4.48, 20.282], [-1.684, 7.212, 20.31], [-3.984, 0.424, 20.243], [-0.91, 3.182, 20.253], [-6.31, -0.004, 21.159], [-3.245, 2.649, 21.189], [-5.576, -4.098, 21.027], [-2.5, -1.419, 21.127]]}}, {"contact_face": "(111)", "contact_strains_percent": [-1.3, -1.3], "area_angstrom2": 60.0, "formula": "Al28Cu27Ga31N56Pd32", "electron_barrier_eV": 1.75, "hole_barrier_eV": 2.43, "interface_energy_J_per_m2": 1.57, "rough_electron_barrier_at_the_opposite_face_eV": 3.14, "k_mesh": [4, 4, 1], "largest_force_eV_per_angstrom": 0.094, "relaxation_settled": true, "thickest_mixed_layer_angstrom": 0.1, "contact_atoms": 59, "contact_atoms_over_3.6_angstrom_from_the_semiconductors": 39, "structure_from_the_learned_potential": {"lattice_angstrom": [[-1.573, 8.172, 0.0], [-6.291, -5.448, 0.0], [1.283, -1.044, 34.726]], "species": ["Cu", "Cu", "Cu", "Cu", "Pd", "Pd", "Pd", "Pd", "Cu", "Cu", "Cu", "Pd", "Pd", "Pd", "Ga", "Pd", "Ga", "Ga", "N", "N", "N", "N", "N", "N", "N", "Al", "Al", "Al", "Al", "Al", "Al", "Al", "N", "N", "N", "N", "N", "N", "N", "Ga", "Ga", "Ga", "Ga", "Ga", "Ga", "Ga", "N", "N", "N", "N", "N", "N", "N", "Al", "Al", "Al", "Al", "Al", "Al", "Al", "N", "N", "N", "N", "N", "N", "N", "Ga", "Ga", "Ga", "Ga", "Ga", "Ga", "Ga", "N", "N", "N", "N", "N", "N", "N", "Al", "Al", "Al", "Al", "Al", "Al", "Al", "N", "N", "N", "N", "N", "N", "N", "Ga", "Ga", "Ga", "Ga", "Ga", "Ga", "Ga", "N", "N", "N", "N", "N", "N", "N", "Al", "Al", "Al", "Al", "Al", "Al", "Al", "N", "N", "N", "N", "N", "N", "N", "Ga", "Ga", "Ga", "Ga", "Ga", "Ga", "Ga", "Pd", "Pd", "Pd", "Pd", "Cu", "Cu", "Cu", "Cu", "Pd", "Pd", "Pd", "Pd", "Cu", "Cu", "Cu", "Cu", "Pd", "Pd", "Pd", "Pd", "Cu", "Cu", "Cu", "Cu", "Pd", "Pd", "Pd", "Pd", "Cu", "Cu", "Cu", "Cu", "Pd", "Pd", "Pd", "Pd", "Cu", "Cu", "Cu", "Cu", "Pd", "Pd", "Pd", "Pd"], "cartesian_positions_angstrom": [[-5.404, -3.259, -12.819], [-2.046, -0.487, -12.763], [-6.187, 0.982, -12.793], [-2.875, 3.63, -12.379], [-3.176, -2.591, -11.891], [-3.833, 1.047, -11.872], [-7.647, 2.749, -11.75], [-6.499, -1.262, -11.763], [-2.188, 5.915, -11.228], [-1.424, 1.842, -11.185], [-5.164, 3.154, -11.101], [-5.467, -3.34, -10.044], [-2.156, -0.6, -10.049], [-6.143, 1.142, -10.021], [-4.691, -0.93, -9.908], [-1.949, 3.963, -9.784], [-3.345, 1.83, -9.669], [-4.296, 4.893, -9.638], [-4.72, -0.911, -7.909], [-6.258, -3.623, -7.93], [-6.275, 1.797, -7.915], [-1.602, -0.905, -7.896], [-4.686, 4.572, -7.802], [-3.176, 1.812, -7.793], [-1.59, 4.519, -7.782], [-7.861, 2.724, -7.467], [-6.298, 0.004, -7.356], [-1.53, 2.7, -7.318], [-4.74, -2.722, -7.324], [-3.142, -0.033, -7.302], [-4.767, 2.728, -7.286], [-3.099, 5.493, -7.248], [-4.719, -2.719, -5.424], [-6.289, -0.005, -5.439], [-3.155, -0.004, -5.411], [-4.731, 2.734, -5.406], [0.002, -0.002, -5.49], [-1.567, 2.705, -5.415], [-3.138, 5.462, -5.377], [-6.284, -3.651, -4.776], [-1.562, 4.528, -4.766], [-4.727, -0.908, -4.758], [-6.31, 1.812, -4.778], [-1.56, -0.886, -4.765], [-3.151, 1.817, -4.763], [-4.72, 4.552, -4.755], [-6.291, -3.632, -2.798], [-1.573, 4.54, -2.798], [-4.718, -0.908, -2.798], [-6.291, 1.816, -2.798], [-1.573, -0.908, -2.798], [-3.145, 1.816, -2.798], [-4.718, 4.54, -2.798], [-4.718, -2.724, -2.226], [-6.291, 0.0, -2.226], [-3.145, 0.0, -2.226], [-4.718, 2.724, -2.226], [0.0, 0.0, -2.226], [-1.573, 2.724, -2.226], [-3.145, 5.448, -2.226], [-4.718, -2.724, -0.334], [-6.291, 0.0, -0.334], [-3.145, 0.0, -0.334], [-4.718, 2.724, -0.334], [0.0, 0.0, -0.334], [-1.573, 2.724, -0.334], [-3.145, 5.448, -0.334], [-6.291, -3.632, 0.334], [-1.573, 4.54, 0.334], [-4.718, -0.908, 0.334], [-6.291, 1.816, 0.334], [-1.573, -0.908, 0.334], [-3.145, 1.816, 0.334], [-4.718, 4.54, 0.334], [-6.291, -3.632, 2.3], [-1.573, 4.54, 2.3], [-4.718, -0.908, 2.3], [-6.291, 1.816, 2.3], [-1.573, -0.908, 2.3], [-3.145, 1.816, 2.3], [-4.718, 4.54, 2.3], [-4.718, -2.724, 2.872], [-6.291, 0.0, 2.872], [-3.145, 0.0, 2.872], [-4.718, 2.724, 2.872], [0.0, 0.0, 2.872], [-1.573, 2.724, 2.872], [-3.145, 5.448, 2.872], [-4.719, -2.723, 4.771], [-6.292, -0.001, 4.773], [-3.148, 0.0, 4.769], [-4.718, 2.724, 4.775], [-0.002, 0.001, 4.775], [-1.575, 2.725, 4.769], [-3.146, 5.45, 4.771], [-6.293, -3.626, 5.423], [-1.576, 4.539, 5.425], [-4.717, -0.907, 5.424], [-6.292, 1.815, 5.423], [-1.578, -0.907, 5.424], [-3.142, 1.814, 5.425], [-4.718, 4.543, 5.422], [-1.578, 4.536, 7.397], [-3.138, 1.811, 7.398], [-6.292, -3.622, 7.396], [-4.713, 4.544, 7.397], [-4.715, -0.91, 7.398], [-1.583, -0.905, 7.4], [-6.291, 1.812, 7.405], [-0.01, 0.01, 7.926], [-4.704, 2.727, 7.932], [-6.293, -0.018, 7.946], [-4.715, -2.724, 7.953], [-3.139, 5.452, 7.959], [-1.576, 2.726, 7.975], [-3.154, 0.003, 7.971], [-0.018, 0.011, 9.826], [-4.702, 2.736, 9.834], [-6.291, -0.028, 9.854], [-4.706, -2.746, 9.864], [-1.582, 2.724, 9.885], [-3.122, 5.475, 9.873], [-3.188, 0.005, 9.893], [-6.288, 1.819, 10.368], [-6.313, -3.652, 10.551], [-4.714, 4.542, 10.527], [-1.565, -0.898, 10.536], [-4.737, -0.924, 10.599], [-1.552, 4.532, 10.61], [-3.159, 1.858, 10.607], [-2.508, 0.281, 12.512], [-5.58, -2.35, 12.545], [-3.274, 4.346, 12.529], [-6.44, 1.646, 12.735], [-0.145, 0.799, 13.115], [-4.056, 2.11, 13.205], [-3.237, -1.986, 13.251], [-0.93, 4.817, 13.186], [-5.653, 3.917, 14.068], [-1.694, 2.564, 14.09], [-2.466, 6.669, 14.086], [-4.855, -0.148, 14.105], [-2.494, 0.282, 15.037], [-5.619, -2.425, 15.083], [-3.298, 4.403, 15.048], [-6.393, 1.664, 15.242], [-0.933, 4.816, 15.833], [-4.01, 2.123, 15.872], [-0.147, 0.763, 15.818], [-3.273, -1.967, 15.906], [-2.447, 6.66, 16.728], [-5.653, 3.9, 16.7], [-1.671, 2.57, 16.791], [-4.876, -0.133, 16.722], [-5.591, -2.419, 17.654], [-2.495, 0.276, 17.6], [-6.403, 1.662, 17.757], [-3.295, 4.39, 17.603], [-0.939, 4.802, 18.426], [-4.002, 2.111, 18.492], [-0.154, 0.78, 18.424], [-3.245, -1.968, 18.535], [-5.639, 3.899, 19.327], [-2.431, 6.672, 19.358], [-4.876, -0.152, 19.344], [-1.672, 2.568, 19.443], [-5.56, -2.439, 20.288], [-2.518, 0.272, 20.186], [-6.38, 1.665, 20.385], [-3.289, 4.415, 20.18], [-3.946, 2.152, 21.092], [-0.922, 4.757, 21.012], [-3.225, -1.962, 21.097], [-0.192, 0.782, 21.029]]}, "structure_relaxed_in_r2scan": {"lattice_angstrom": [[-1.573, 8.172, 0.0], [-6.291, -5.448, 0.0], [1.278, -1.037, 34.714]], "species": ["Cu", "Cu", "Cu", "Cu", "Pd", "Pd", "Pd", "Pd", "Cu", "Cu", "Cu", "Pd", "Pd", "Pd", "Ga", "Pd", "Ga", "Ga", "N", "N", "N", "N", "N", "N", "N", "Al", "Al", "Al", "Al", "Al", "Al", "Al", "N", "N", "N", "N", "N", "N", "N", "Ga", "Ga", "Ga", "Ga", "Ga", "Ga", "Ga", "N", "N", "N", "N", "N", "N", "N", "Al", "Al", "Al", "Al", "Al", "Al", "Al", "N", "N", "N", "N", "N", "N", "N", "Ga", "Ga", "Ga", "Ga", "Ga", "Ga", "Ga", "N", "N", "N", "N", "N", "N", "N", "Al", "Al", "Al", "Al", "Al", "Al", "Al", "N", "N", "N", "N", "N", "N", "N", "Ga", "Ga", "Ga", "Ga", "Ga", "Ga", "Ga", "N", "N", "N", "N", "N", "N", "N", "Al", "Al", "Al", "Al", "Al", "Al", "Al", "N", "N", "N", "N", "N", "N", "N", "Ga", "Ga", "Ga", "Ga", "Ga", "Ga", "Ga", "Pd", "Pd", "Pd", "Pd", "Cu", "Cu", "Cu", "Cu", "Pd", "Pd", "Pd", "Pd", "Cu", "Cu", "Cu", "Cu", "Pd", "Pd", "Pd", "Pd", "Cu", "Cu", "Cu", "Cu", "Pd", "Pd", "Pd", "Pd", "Cu", "Cu", "Cu", "Cu", "Pd", "Pd", "Pd", "Pd", "Cu", "Cu", "Cu", "Cu", "Pd", "Pd", "Pd", "Pd"], "cartesian_positions_angstrom": [[-5.392, -3.228, -12.792], [-2.073, -0.488, -12.752], [-6.174, 0.965, -12.802], [-2.884, 3.611, -12.414], [-3.137, -2.611, -11.891], [-3.846, 1.052, -11.847], [-7.643, 2.75, -11.805], [-6.5, -1.256, -11.732], [-2.156, 5.91, -11.244], [-1.431, 1.839, -11.204], [-5.177, 3.155, -11.104], [-5.488, -3.353, -10.037], [-2.131, -0.617, -10.053], [-6.162, 1.149, -10.011], [-4.684, -0.928, -9.912], [-2.001, 3.949, -9.795], [-3.31, 1.781, -9.653], [-4.341, 4.896, -9.629], [-4.717, -0.908, -7.906], [-6.249, -3.615, -7.92], [-6.276, 1.796, -7.908], [-1.605, -0.896, -7.886], [-4.68, 4.577, -7.79], [-3.179, 1.814, -7.78], [-1.595, 4.52, -7.791], [-7.861, 2.727, -7.463], [-6.303, -0.001, -7.358], [-1.529, 2.704, -7.319], [-4.734, -2.716, -7.314], [-3.143, -0.03, -7.293], [-4.766, 2.731, -7.288], [-3.095, 5.498, -7.251], [-4.717, -2.716, -5.415], [-6.289, -0.006, -5.436], [-3.154, -0.003, -5.403], [-4.73, 2.735, -5.401], [0.002, -0.0, -5.482], [-1.567, 2.706, -5.413], [-3.134, 5.462, -5.372], [-6.284, -3.65, -4.778], [-1.561, 4.528, -4.769], [-4.726, -0.906, -4.76], [-6.309, 1.813, -4.782], [-1.559, -0.886, -4.767], [-3.151, 1.818, -4.767], [-4.718, 4.552, -4.758], [-6.291, -3.632, -2.798], [-1.573, 4.54, -2.798], [-4.718, -0.908, -2.798], [-6.291, 1.816, -2.798], [-1.573, -0.908, -2.798], [-3.145, 1.816, -2.798], [-4.718, 4.54, -2.798], [-4.718, -2.724, -2.226], [-6.291, 0.0, -2.226], [-3.145, 0.0, -2.226], [-4.718, 2.724, -2.226], [0.0, 0.0, -2.226], [-1.573, 2.724, -2.226], [-3.145, 5.448, -2.226], [-4.718, -2.724, -0.334], [-6.291, 0.0, -0.334], [-3.145, 0.0, -0.334], [-4.718, 2.724, -0.334], [0.0, 0.0, -0.334], [-1.573, 2.724, -0.334], [-3.145, 5.448, -0.334], [-6.291, -3.632, 0.334], [-1.573, 4.54, 0.334], [-4.718, -0.908, 0.334], [-6.291, 1.816, 0.334], [-1.573, -0.908, 0.334], [-3.145, 1.816, 0.334], [-4.718, 4.54, 0.334], [-6.291, -3.632, 2.3], [-1.573, 4.54, 2.3], [-4.718, -0.908, 2.3], [-6.291, 1.816, 2.3], [-1.573, -0.908, 2.3], [-3.145, 1.816, 2.3], [-4.718, 4.54, 2.3], [-4.718, -2.724, 2.872], [-6.291, 0.0, 2.872], [-3.145, 0.0, 2.872], [-4.718, 2.724, 2.872], [0.0, 0.0, 2.872], [-1.573, 2.724, 2.872], [-3.145, 5.448, 2.872], [-4.718, -2.724, 4.77], [-6.292, -0.003, 4.772], [-3.147, -0.001, 4.768], [-4.718, 2.723, 4.773], [-0.002, -0.0, 4.774], [-1.575, 2.724, 4.766], [-3.146, 5.448, 4.77], [-6.294, -3.627, 5.424], [-1.576, 4.537, 5.427], [-4.717, -0.909, 5.428], [-6.292, 1.813, 5.425], [-1.579, -0.909, 5.428], [-3.142, 1.813, 5.427], [-4.718, 4.542, 5.425], [-1.579, 4.533, 7.39], [-3.142, 1.809, 7.39], [-6.296, -3.624, 7.388], [-4.716, 4.544, 7.392], [-4.717, -0.912, 7.395], [-1.586, -0.908, 7.397], [-6.293, 1.81, 7.395], [-0.012, 0.008, 7.933], [-4.707, 2.725, 7.942], [-6.296, -0.019, 7.957], [-4.722, -2.728, 7.964], [-3.14, 5.447, 7.969], [-1.58, 2.723, 7.986], [-3.156, 0.004, 7.985], [-0.019, 0.004, 9.822], [-4.707, 2.736, 9.832], [-6.291, -0.033, 9.853], [-4.716, -2.754, 9.866], [-1.588, 2.72, 9.882], [-3.118, 5.467, 9.874], [-3.19, 0.009, 9.901], [-6.289, 1.815, 10.391], [-6.328, -3.664, 10.583], [-4.719, 4.541, 10.537], [-1.565, -0.904, 10.537], [-4.737, -0.93, 10.604], [-1.544, 4.523, 10.647], [-3.166, 1.87, 10.649], [-2.479, 0.262, 12.509], [-5.582, -2.329, 12.542], [-3.29, 4.347, 12.528], [-6.427, 1.658, 12.743], [-0.136, 0.814, 13.115], [-4.032, 2.096, 13.195], [-3.239, -1.988, 13.271], [-0.941, 4.819, 13.182], [-5.639, 3.914, 14.078], [-1.689, 2.565, 14.109], [-2.467, 6.68, 14.096], [-4.851, -0.149, 14.105], [-2.494, 0.292, 15.042], [-5.602, -2.423, 15.082], [-3.291, 4.412, 15.05], [-6.394, 1.658, 15.242], [-0.929, 4.807, 15.833], [-4.014, 2.132, 15.864], [-0.141, 0.767, 15.814], [-3.262, -1.958, 15.902], [-2.44, 6.66, 16.722], [-5.648, 3.915, 16.7], [-1.674, 2.561, 16.786], [-4.871, -0.127, 16.707], [-5.6, -2.41, 17.65], [-2.492, 0.277, 17.609], [-6.401, 1.669, 17.744], [-3.28, 4.386, 17.602], [-0.932, 4.817, 18.439], [-4.007, 2.112, 18.492], [-0.146, 0.784, 18.425], [-3.246, -1.984, 18.511], [-5.636, 3.904, 19.339], [-2.452, 6.685, 19.357], [-4.854, -0.162, 19.334], [-1.674, 2.571, 19.433], [-5.573, -2.436, 20.283], [-2.515, 0.293, 20.207], [-6.382, 1.651, 20.335], [-3.285, 4.418, 20.173], [-3.964, 2.165, 21.092], [-0.931, 4.764, 21.01], [-3.23, -1.956, 21.076], [-0.175, 0.771, 21.023]]}}], "notes_on_the_results": {"notes": ["the search could add or remove atoms at the chemical potentials given, as if from a reservoir, and the interface energy includes what that gained; had the two crystals been their only source, with pure elements left over or the alloy's proportions shifted, the same cells would give 1.83 J/m², or less if those elements reacted in turn"]}, "run_times": ["structure search with the learned potential PET-MAD, 2 runs (174 to 177 atoms): 862 to 874 s each on 16 vCPUs (AMD EPYC).", "r²SCAN relaxation in our DFT code, 2 runs (174 to 177 atoms): 199 to 324 s each on 16 vCPUs (AMD EPYC).", "r²SCAN single point in our DFT code (177 atoms): 1,103 s on 16 vCPUs (AMD EPYC).", "r²SCAN single point in our DFT code (174 atoms): 367 s on 16 vCPUs (AMD EPYC)."]}